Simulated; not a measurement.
{"property": "how strain changes a point defect's energies", "host": "θ-phase CuAl2", "formula": "CuAl2", "defect": "Zr on a site of Cu", "symbol": "Zr_Cu", "method": "Plane-wave PAW DFT, in a supercell of 96 sites with 6×6×6 k-points, Methfessel–Paxton smearing of 0.2 eV and the defect's own symmetry, at 0 K and without vibrations, dispersion or spin–orbit coupling. It started on that site and was rattled and relaxed, and no other site was searched. PBEsol relaxed the atoms to 0.005 eV/Å without strain, and to 0.01 at each strain of the series. r²SCAN and RPBE each moved the atoms again, without strain. Each method has its own lattice and elastic constants, and its cutoff's middle is 390 eV in PBEsol, 450 eV in r²SCAN and 390 eV in RPBE. Each relaxed cell was searched for lower electronic states of that symmetry. A strained one starts from the unstrained structure and magnetic order, so another form may come lower under strain. Dipoles come from the stress less the perfect supercell's, averaged over the defect's own symmetry.", "known_error": "On about 4×4×4 k-points the main method (PBEsol, or RPBE in Fe, Co and Ni) missed 63 measured volumes of solutes and vacancies in elemental metals by just over 25% of their mean size on average, with every clear sign right, which narrowly fails a mark that was set beforehand. It was worst in iron and for both vacancies that were checked, whose contractions came out about twice the measured ones. No compound was checked. The series' departures from straight lines depend on the k-mesh, and are unsure.", "definitions": "Strain and stress are positive in tension. The conventional cell's a lies along x and its b in the plane of x and y, and tensors are listed as xx, yy, zz, yz, xz and xy. The elastic dipole is minus the formation energy's slope in the strain, with the atoms' chemical potentials fixed. The relaxation volume is that energy's slope in the pressure, where 1 Å³ is 6.24 meV/GPa. It's the crystal's change of volume at a fixed number of sites. An atom's listed neighbours are only its nearest, and may leave out bonds that are over about a tenth longer. Under biaxial strain the crystal is a film on the named plane with a free face, and under uniaxial stress a bar along the named direction with free sides, both by linear elasticity.", "notes": ["In this host the slopes under biaxial strain or uniaxial stress may depend on the k-mesh. In three of eight repeats on a finer k-mesh in non-cubic metals, a single defect's slope under biaxial strain or uniaxial stress moved by 12 to 17%, while its volume held."], "host_crystal": {"space_group": "I4/mcm", "a_b_c_Å": {"PBEsol": [5.999, 5.999, 4.818], "r²SCAN": [6.001, 6.001, 4.8], "RPBE": [6.107, 6.107, 4.913]}, "volume_per_atom_Å3": {"PBEsol": 14.45, "r²SCAN": 14.4, "RPBE": 15.27}, "bulk_modulus_GPa": {"PBEsol": 109, "r²SCAN": 114, "RPBE": 94}, "elastic_constants_in_PBEsol_GPa": {"C11": 186, "C12": 78, "C13": 65, "C33": 194, "C44": 33, "C66": 54}}, "structure_in_PBEsol": {"point_group_within_0.04_Å": "2", "in_words": "One Zr has 2 Cu at 2.58 Å, 4 Al at 2.65 to 2.70 Å and 2 Al at 2.86 Å, and lies 0.74 Å from a site of Cu, which in the perfect crystal has 10 neighbours at a mean 2.53 Å. The host's other largest moves are Al by 0.70 Å and Al by 0.70 Å.", "nearest_atoms_Å": ["Zr 0.00 0.00 0.00", "Cu 0.47 -0.51 2.48", "Cu 0.51 -0.47 -2.48", "Al -2.00 0.33 1.70", "Al -0.33 2.00 -1.70", "Al 1.74 1.57 1.34", "Al -1.57 -1.74 -1.34", "Al 2.56 0.49 -1.17", "Al -0.49 -2.56 1.17"]}, "Bader_charges_and_volumes_in_PBEsol": "Zr +0.63 e and 16.9 Å³; the perfect host's Al +0.90 e and 11.9 Å³; the perfect host's Cu -1.81 e and 19.5 Å³", "elastic_dipole_eV": {"PBEsol": [7.9, 7.9, 22.0, 0.7, 0.7, 5.1], "r²SCAN": [8.8, 8.8, 25.2, 0.8, 0.8, 5.5], "RPBE": [6.9, 6.9, 20.5, 0.6, 0.6, 4.8]}, "relaxation_volume_Å3": {"PBEsol": 18.8, "r²SCAN": 20.3, "RPBE": 19.7}, "slopes_of_the_formation_energy": {"meV_per_%_of_biaxial_strain": {"(0 0 1)": {"PBEsol": -11, "r²SCAN": -4, "RPBE": -6}}, "meV_per_%_of_strain_under_uniaxial_stress": {"[1 0 0]": {"PBEsol": -4, "r²SCAN": -1, "RPBE": -2}}}, "agreement_of_the_methods": "Each of the defect's volumes and slopes has 3 methods. Of the 2 that aren't close to zero, they agree on every sign, and their range is a median 37% of the largest size.", "series_in_PBEsol": {"hydrostatic_pressure": {"volume_change_%": [-1.5, 0.0, 1.5], "pressure_GPa": [1.69, 0.0, -1.58], "defect": {"change_in_formation_energy_meV": [195, 0, -188], "mean_distance_from_Zr_to_its_2_nearest_Cu_Å": [2.568, 2.58, 2.592]}}, "biaxial_strain_on_(0 0 1)": {"strain_%": [-2.0, -1.0, 0.0, 1.0, 2.0], "stress_GPa": [-4.53, -2.26, 0.0, 2.13, 4.16], "volume_change_per_unit_strain": 1.33, "defect": {"change_in_formation_energy_meV": [55, 18, 0, -13, -44], "mean_distance_from_Zr_to_its_2_nearest_Cu_Å": [2.626, 2.602, 2.58, 2.555, 2.527]}}, "uniaxial_stress_along_[1 0 0]": {"strain_%": [-1.0, 0.0, 1.0], "stress_GPa": [-1.43, 0.0, 1.45], "volume_change_per_unit_strain": 0.44, "defect": {"change_in_formation_energy_meV": [4, 0, -5], "mean_distance_from_Zr_to_its_2_nearest_Cu_Å": [2.587, 2.58, 2.571]}}}, "run_times": ["PBEsol relaxation, in the DFT code (96 atoms): 31 s on 32 vCPUs (AMD EPYC).", "PBEsol relaxation and search for lower states of the perfect supercell, in the DFT code (96 atoms): 37 s on 32 vCPUs (AMD EPYC).", "PBEsol relaxation and search for lower states, in the DFT code (96 atoms): 423 s on 32 vCPUs (Intel Xeon).", "PBEsol relaxations and searches for lower states under strain of the perfect supercell, in the DFT code, 3 runs (96 atoms): 70 to 139 s each on 32 vCPUs (AMD EPYC).", "PBEsol relaxations and searches for lower states under strain, in the DFT code, 3 runs (96 atoms): 692 to 1,829 s each on 32 vCPUs (AMD EPYC, Intel Xeon).", "PBEsol relaxations and searches for lower states under strain, in the DFT code, in which at least one calculation stopped for want of memory (96 atoms): 233 s on 32 vCPUs (AMD EPYC).", "r²SCAN relaxation and search for lower states of the perfect supercell, in the DFT code (96 atoms): 51 s on 32 vCPUs (AMD EPYC).", "r²SCAN relaxation and search for lower states, in the DFT code (96 atoms): 834 s on 32 vCPUs (Intel Xeon).", "RPBE relaxation and search for lower states of the perfect supercell, in the DFT code (96 atoms): 33 s on 32 vCPUs (AMD EPYC).", "RPBE relaxation and search for lower states, in the DFT code (96 atoms): 509 s on 32 vCPUs (Intel Xeon)."]}